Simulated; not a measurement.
{"material": "amorphous Cu₇₀Zr₁₈Si₁₂", "family": "amorphous metals", "design": {"base": "Cu", "second": "Si", "second_percent": 12, "third": "Zr", "third_percent": 18, "fourth": null, "fourth_percent": 0}, "nominal_atomic_percent": {"Cu": 70.0, "Si": 12.0, "Zr": 18.0}, "method": "One cell of this glass, which learned potentials quenched from the melt and DFT then relaxed. One cell's values scatter about the glass's. So fast a quench leaves more disorder than a real glass has, and the composition may really crystallise or unmix. VASP then calculated the cells in r²SCAN at one k-point, without spin. A cell counts as relaxed if no force is over 0.15 eV/Å. For the moduli, our DFT code relaxed the atoms of this cell further, to a tolerance of 0.01 eV/Å, in r²SCAN at one k-point, at VASP's volume and with spin treated as in VASP. No atom moved by more than 0.04 Å. Our DFT code then relaxed the atoms again under each of six strains, at ±1%. A cell gives no moduli if an atom then moves by over 0.15 Å. One k-point is coarse for a metal, so a finer mesh could move the moduli either way. The moduli are Voigt's averages, an upper bound. Neighbours are counted within the mean of their solid-angle shells, and their means are over the atoms. The mean bond length averages each kind of bond's median. The formation energy is from the elements' crystals and molecules, whose runs had their own cutoff and k-meshes, with no correction.", "check_against_measurements": {"summary": "Against measurements on amorphous metals, this method's mean error, and its root-mean-square error in a change, were: density 3% high and 9% (31 cases); Young's modulus 9% low and 17% (58 cases, and 2 with no value). Over amorphous materials of all sorts, they were 1% high and 2% for 50 bond lengths, and 1% high and 13% for 53 coordination numbers. No formation energy or thermal conductivity was compared. Magnetisations were compared almost only for alloys rich in Fe, Co and Ni. The spins start parallel, so a dilute alloy can keep a moment here and really be no ferromagnet, as Co₄₅Y₅₅ did, with 0.12 T. Moduli for which DFT relaxed the atoms under strain, as here, weren't compared with measurements. In those that were, a learned potential proposed how the atoms shift, which relaxes them less fully, and so gives stiffer values. So this record's method is probably further below measured moduli, on average, than that comparison shows.", "properties": {"density": {"bar": "missed, with an error in a change of 9%, against a bar of 5.5% and 80% for predicting no change", "least_change_taken_as_resolved": "10%"}, "Young's modulus": {"bar": "unchecked", "least_change_taken_as_resolved": "22%"}}}, "known_limit": "The mean bond length averages each kind of bond's median length, by their numbers. So it isn't a true mean, and can't show a tail of long bonds.", "atoms_in_the_cell": {"Cu": 70, "Si": 12, "Zr": 18}, "density_g_per_cm3": 7.731, "youngs_modulus_gpa": 91.563, "mean_coordination": 12.0, "mean_bond_length_angstrom": 2.667, "formation_energy_ev_per_atom": -0.132, "bulk_modulus_gpa": 142.717, "shear_modulus_gpa": 32.864, "failures": [], "structure_from_the_learned_potential": {"cubic_cell_side_angstrom": 11.137, "positions_angstrom": {"Cu": [[7.364, 10.336, 6.461], [0.174, 1.302, 1.369], [5.798, 8.153, 6.837], [7.129, 11.106, 2.419], [3.241, 0.014, 9.038], [6.153, 7.846, 0.153], [3.183, 2.535, 5.468], [8.044, 1.496, 4.216], [8.544, 0.371, 8.24], [4.098, 9.276, 5.46], [1.846, 3.998, 3.753], [1.95, 1.747, 3.154], [3.33, 0.218, 6.518], [4.332, 0.547, 0.022], [5.857, 4.801, 2.759], [3.923, 2.472, 9.487], [7.63, 6.598, 3.666], [10.838, 9.064, 9.733], [8.077, 7.995, 5.864], [10.881, 4.567, 7.053], [1.761, 6.526, 7.951], [3.811, 5.272, 4.476], [2.094, 8.868, 2.166], [1.632, 8.94, 4.633], [5.508, 5.506, 0.285], [10.753, 8.73, 3.041], [7.022, 6.19, 7.378], [4.934, 9.472, 9.861], [9.17, 2.333, 1.134], [0.27, 7.695, 0.88], [5.703, 6.612, 5.017], [10.894, 0.186, 8.522], [0.868, 4.306, 9.245], [0.501, 6.813, 5.895], [10.005, 6.166, 2.007], [10.042, 2.437, 7.909], [0.565, 2.756, 5.544], [10.922, 2.161, 10.189], [3.387, 4.942, 1.828], [7.292, 3.802, 0.467], [0.142, 10.006, 0.997], [5.37, 6.926, 9.202], [9.196, 3.157, 5.63], [1.231, 5.442, 0.641], [4.879, 3.13, 0.643], [5.743, 7.143, 2.409], [7.599, 6.028, 9.838], [8.36, 2.441, 9.745], [6.256, 8.92, 4.179], [6.818, 1.47, 0.489], [2.323, 11.133, 1.32], [4.125, 3.159, 3.323], [4.975, 1.864, 7.136], [9.331, 7.434, 10.787], [8.58, 5.475, 5.678], [7.731, 6.082, 1.178], [4.505, 5.889, 7.135], [10.424, 2.069, 3.55], [9.85, 6.935, 4.29], [10.427, 8.927, 5.468], [8.431, 9.987, 4.266], [0.589, 10.878, 3.423], [2.908, 7.194, 5.859], [5.085, 10.252, 7.509], [8.5, 4.307, 7.915], [3.79, 7.7, 3.652], [3.085, 10.747, 3.82], [0.037, 3.868, 2.08], [6.358, 2.403, 2.725], [2.012, 4.781, 6.15]], "Si": [[0.529, 6.72, 9.887], [1.2, 0.124, 10.314], [3.709, 8.108, 8.068], [3.704, 3.802, 7.473], [4.214, 1.187, 2.264], [7.478, 1.985, 6.936], [1.481, 0.606, 5.404], [9.678, 9.514, 7.6], [9.548, 0.046, 2.54], [6.702, 10.194, 0.156], [3.717, 7.147, 1.163], [10.804, 4.776, 4.599]], "Zr": [[3.252, 5.379, 9.981], [9.182, 11.116, 10.864], [8.49, 4.118, 3.07], [9.828, 4.645, 10.796], [1.661, 1.976, 7.952], [9.762, 6.825, 7.967], [2.214, 2.712, 0.435], [1.388, 9.418, 7.342], [6.066, 4.041, 8.933], [7.528, 8.796, 9.028], [8.293, 8.629, 1.859], [5.569, 0.534, 4.755], [2.432, 8.668, 10.502], [1.371, 6.523, 3.224], [4.732, 9.646, 1.922], [6.107, 3.878, 5.516], [6.156, 0.737, 9.191], [9.971, 0.482, 5.84]]}}, "structure_relaxed_by_dft": {"cubic_cell_side_angstrom": 11.135, "positions_angstrom": {"Cu": [[7.443, 10.326, 6.541], [0.167, 1.408, 1.387], [5.833, 8.146, 6.862], [7.136, 11.065, 2.426], [3.255, 11.085, 8.842], [6.272, 7.777, 0.101], [3.239, 2.583, 5.433], [8.095, 1.472, 4.247], [8.721, 0.357, 8.326], [4.141, 9.21, 5.32], [1.832, 4.07, 3.896], [1.959, 1.857, 3.15], [3.383, 0.244, 6.351], [4.176, 0.508, 11.026], [5.859, 4.797, 2.797], [3.876, 2.444, 9.491], [7.538, 6.519, 3.702], [10.652, 8.947, 9.755], [8.073, 7.98, 5.862], [10.849, 4.534, 7.07], [1.591, 6.718, 7.96], [3.81, 5.199, 4.578], [2.048, 8.919, 2.095], [1.656, 8.932, 4.495], [5.422, 5.502, 0.278], [10.671, 8.846, 3.034], [7.027, 6.134, 7.36], [4.923, 9.416, 9.835], [9.138, 2.308, 1.173], [0.138, 7.788, 0.884], [5.596, 6.664, 4.995], [0.004, 0.018, 8.701], [0.833, 4.367, 9.234], [0.457, 6.74, 5.855], [9.938, 6.176, 2.01], [10.096, 2.364, 7.916], [0.566, 2.805, 5.586], [10.91, 2.149, 10.152], [3.396, 5.085, 1.926], [7.265, 3.725, 0.499], [0.224, 10.114, 0.902], [5.466, 6.909, 9.139], [9.217, 3.132, 5.676], [1.243, 5.552, 0.695], [4.832, 3.145, 0.636], [5.659, 7.113, 2.334], [7.611, 5.903, 9.836], [8.37, 2.422, 9.815], [6.275, 8.872, 4.092], [6.614, 1.405, 0.544], [2.346, 0.107, 1.441], [4.107, 3.172, 3.237], [5.043, 1.781, 7.127], [9.189, 7.372, 10.851], [8.602, 5.447, 5.703], [7.671, 5.985, 1.216], [4.508, 5.895, 7.126], [10.472, 2.059, 3.602], [9.768, 6.968, 4.254], [10.464, 8.872, 5.473], [8.419, 9.983, 4.301], [0.651, 10.923, 3.364], [2.873, 7.18, 5.853], [5.084, 10.232, 7.425], [8.46, 4.208, 7.957], [3.707, 7.597, 3.57], [3.133, 10.843, 3.816], [0.047, 3.95, 2.193], [6.378, 2.397, 2.791], [2.057, 4.775, 6.405]], "Si": [[0.441, 6.699, 9.973], [1.487, 0.478, 10.456], [3.69, 8.057, 8.106], [3.872, 3.761, 7.398], [4.341, 1.181, 2.177], [7.543, 1.777, 6.803], [1.495, 0.715, 5.324], [9.792, 9.484, 7.594], [9.562, 0.049, 2.572], [6.718, 10.136, 0.153], [3.514, 7.221, 1.043], [10.775, 4.816, 4.622]], "Zr": [[3.201, 5.541, 9.834], [9.169, 11.073, 10.951], [8.481, 4.054, 3.117], [9.863, 4.605, 10.912], [1.734, 2.038, 7.92], [9.721, 6.743, 7.988], [2.142, 2.953, 0.472], [1.502, 9.451, 7.077], [5.989, 3.961, 9.084], [7.587, 8.824, 9.039], [8.216, 8.587, 1.939], [5.64, 0.447, 4.713], [2.253, 8.878, 10.376], [1.277, 6.565, 3.193], [4.712, 9.625, 1.85], [6.218, 3.832, 5.55], [6.229, 0.675, 9.173], [10.038, 0.43, 5.846]]}}, "run_times": ["tight r²SCAN relaxation in our DFT code, 6 runs (100 atoms): 24 to 85 s each on 16 vCPUs (AMD EPYC, Intel Xeon).", "r²SCAN relaxations in our DFT code at a strain of each sign, 31 runs (100 atoms): 44 to 271 s each on 16 vCPUs (AMD EPYC, Intel Xeon)."]}